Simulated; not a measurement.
{"formula": "MoFe2B4", "space_group": "Immm", "property": "plasma frequency and Fermi velocity", "method": {"name": "r²SCAN", "program": "The DFT code and BoltzTraP2 26.3.1", "known_error": "In our tests on 28 metals, its plasma frequencies missed the measured ones by 13% in the median and were mostly too high, most of all in the magnets Fe and FeSn, at 1.7 and 2.6 times the measured."}, "notes": ["BoltzTraP2 interpolated the bands from 533 irreducible k-points. The sums over the Fermi surface are at 300 K, without spin–orbit coupling, averaged over magnetic domains. The plasma frequency is Drude's, unscreened. All electrons are taken to have one mean free path λ, which isn't calculated. Correlations that make electrons heavier are left out.", "These are the figures of the magnetic order that is given, and can change much with that order.", "The remaining notes are on the crystal's structure and ground state.", "r²SCAN puts the magnetic metals Cr, Fe and Co too low in energy beside many of their compounds, so one that has been made can seem unstable, most of all where that element is among its competing phases.", "r²SCAN can give a metal moments that are too large, or that the real one lacks, and can choose the wrong order."], "caution": "The crystal's structure or ground state is in some doubt; see the notes after the results.", "values": {"plasma_frequency_eV": 3.45, "rms_fermi_velocity_1e5_m_per_s": 3.56, "resistivity_times_mean_free_path_1e-16_ohm_m2": 15.1, "lowest_plasma_frequency_eV": 2.83, "highest_plasma_frequency_eV": 3.97, "resistivity_times_mean_free_path_along_best_axis_1e-16_ohm_m2": 10.9, "resistivity_times_mean_free_path_along_worst_axis_1e-16_ohm_m2": 22.8}, "structure": {"cell": {"a": 2.968, "b": 3.103, "c": 12.72}, "sites": [["Mo", "2a", 0, 0, 0], ["Fe", "4j", 0.5, 0, 0.1842], ["B", "4i", 0, 0, 0.4273], ["B", "4j", 0.5, 0, 0.3504]], "relaxed_in": "r²SCAN", "starting_structure": "a calculated one from the Materials Project"}, "ground_state": {"method": "r²SCAN", "program": "dft", "energy_above_hull_meV_per_atom": 30, "magnetic_order": "antiferromagnetic"}, "notes_on_the_results": {"notes": ["The plasma frequency is 3.97 eV along a, 3.46 along b and 2.83 along c, with a root mean square of 3.45.", "The resistivity times λ is 10.9 × 10⁻¹⁶ Ω m² along a, 16.0 along b and 22.8 along c, with a harmonic mean of 15.1.", "The remaining notes are on the crystal's structure and ground state.", "In its magnetic order, a distortion strains the crystal by up to 0.2%, which is averaged out in the structure that is given."]}, "run_times": {"this_property": ["r²SCAN single point with band energies, 3 runs (14 atoms, 864 k-points, spin-polarised): from 38 s (bands at 176 k-points) to 38 s (bands at 320 k-points) on 16 vCPUs (AMD EPYC), summing to 1.9 min.", "BoltzTraP2, band interpolation and Boltzmann transport, 2 runs (14 atoms, 10 bands): 7 s (176 irreducible k-points) and 8 s (533 irreducible k-points) on 4 vCPUs (AMD EPYC).", "Together these used 31 vCPU-minutes."]}}